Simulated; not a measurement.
{"material": "anatase TiO₂ with 1 La for Ti and 1 interstitial H in 8 formula units, in the lowest arrangement found, stress-free", "wanted": "its permittivity, soft modes and gap, as a capacitor's dielectric", "series": ["anatase TiO₂ with 1 M for Ti and 1 interstitial H in 8 formula units, in the lowest arrangement found, stress-free: M changes", "anatase TiO₂ with n times 1 La for Ti and 1 interstitial H, in the lowest arrangement found, stress-free: the share changes", "anatase TiO₂ with 1 La for Ti in 8 formula units, made neutral, in the lowest arrangement found, stress-free: what makes it neutral changes"], "method": "Plane-wave PAW DFT in VASP 6.6.1 (a patched build, r10), at 0 K and without spin, in a neutral periodic cell, Ti₇LaHO₁₆. It has a cutoff of 600 eV, mostly the GW potentials, a correction for Pulay stress, and 8 k-points, moved a quarter of a step off Γ. The learned potential PET-MAD relaxed all 6 distinct arrangements of the added and missing atoms. It then searched for distortions from 190 shaken starts, and PBEsol relaxed its lowest 4 minima and went on from the lowest. The arrangements had two searches, of which the second and longer favoured symmetric ones, and replaced the first only if PBEsol put it 3 meV per formula unit lower. Each functional relaxed the atoms and the lattice itself, and went on downhill wherever a vibration at Γ was unstable, alone or with a strain, whose stiffness was taken from the learned potential. So only distortions with this cell's period were tried. Force constants are by central differences: along all 72 directions in PBEsol, and along the soft and polar ones (16 in r²SCAN+rVV10 and 20 in the LDA) in the others, with PBEsol's between the rest. Optical permittivities and Born charges are by perturbation theory, which VASP doesn't have for meta-GGAs. So each permittivity that is labelled r²SCAN+rVV10 has that functional's structure and forces, but PBEsol's optical part and Born charges on that structure. For fields of 1 MV/cm, the atoms are relaxed at fixed strain under the field's forces on their zero-field Born charges, with the symmetry that the field leaves. Gaps are on a finer mesh through Γ. A hybrid's is for the r²SCAN+rVV10 structure, as PBEsol's gap there plus the hybrid's change from it on a coarse mesh. The dielectric-dependent hybrid is PBE0 with its share of exact exchange set to 1 over PBEsol's mean optical permittivity there.", "definitions": "Permittivities are relative and at fixed strain, for one domain with classical ions at 0 K, and have no part from moving walls, hopping defects or carriers. a, b and c are the conventional axes of the ideal anatase structure, as this cell deforms them. Where it shears them, values along a, b and c are along the three perpendicular directions that lie nearest to them. A mean is a third of the trace. A numerical range is for every force constant being 0.1 eV/Å² stiffer or softer, and a permittivity is given as over a value where a direction that carries a dipole is too flat to resolve. The permittivity between two fields is the change in electric displacement over the change in field, each applied to the relaxed cell. An axis's soft mode is the lowest transverse vibration that gives at least a tenth of the ions' permittivity along it, or else the one that gives most. Where several give about a tenth, a slight change in the forces can change which that is. A negative frequency is an imaginary one. A polar distortion is one that allows a polarisation which the ions on their ideal sites wouldn't, and may be only a dopant's off-centring. Shifts are from the nearest ideal sites, less the anions' mean shift. Their polarisation has no part from the electrons, and includes that of the atoms that move around a dopant or vacancy, which isn't ferroelectricity. Space groups hold within 0.012 Å, and coordinations are Hoppe's effective ones. A cell's framework is the bonds of the cations on Ti's sites, up to 1.3 times each one's mean length. The cell counts as its phase while it keeps most of the ideal framework's bonds, gains few others, and keeps roughly its shape, so it may be tilted, distorted, or rebuilt around a dopant.", "known_errors": ["Against measurements, where the first method is judged by marks that were set beforehand. In these checks alone, a cell with any polar distortion counts as having a 1/ε of 0, since none of the measured crystals is ferroelectric.", "1/ε of rutile, anatase, SnO₂ and GeO₂ at room temperature, in r²SCAN+rVV10, PBEsol and the LDA: 7 values are off by a mean 27%, 31% and 21%, or with signs −23%, −31% and −19% (mark 20%). That misses.", "1/ε of rutile, titanates and BaZrO₃ under 50 K, in r²SCAN+rVV10, PBEsol and the LDA: 6 values are off by a mean 32%, 49% and 31%, or with signs −27%, −49% and −2.7% (mark 20%). That misses.", "1/ε between undoped oxides or their axes, in r²SCAN+rVV10, PBEsol and the LDA: 20 changes are off by 23%, 24% and 26% of their mean size (mark 50%); the sign is right in 20, 20 and 20 of 20 (mark 80%). That passes. Scored again afterwards, with each polar cell's own permittivity: 20 changes are off by 24%, 26% and 26% of their mean size; the sign is right in 20, 19 and 20 of 20.", "1/ε with doping or alloying, in rutile, perovskites and MgO, where Al in rutile has only a sign, in r²SCAN+rVV10, PBEsol and the LDA: 7 changes are off by 132%, 122% and 136% of their mean size (mark 50%); the sign is right in 8, 5 and 7 of 10 (mark 80%). That misses. Scored again afterwards, with each polar cell's own permittivity: 7 changes are off by 62%, 72% and 63% of their mean size; the sign is right in 8, 6 and 7 of 10.", "SrTiO₃'s permittivity between ±1 MV/cm at room temperature, from a fit that is probably extrapolated, and which of two directions in rutile a field lowers more, in r²SCAN+rVV10, PBEsol and the LDA: 1 value is off by 39%, 54% and 17%, or with signs 39%, 54% and 17% (mark 30%); the sign is right in 1, 1 and 1 of 1 (mark 100%). That misses.", "Undoped oxides' soft modes at room temperature, in r²SCAN+rVV10, PBEsol and the LDA: 11 values are off by a mean 17%, 27% and 15%, or with signs −14%, −27% and −9% (mark 15%). That misses.", "Undoped oxides' lattice constants at room temperature, in r²SCAN+rVV10, PBEsol and the LDA: 12 values are off by a mean 0.2%, 0.3% and 1.2%, or with signs −0.2%, −0.3% and −1.2% (mark 0.5%). That passes.", "Undoped oxides' optical permittivity, which for the first method is PBEsol's on its structure, in r²SCAN+rVV10, PBEsol and the LDA: 7 values are off by a mean 15%, 16% and 15%, or with signs 15%, 16% and 15% (mark 10%). That misses.", "Undoped oxides' gaps, mostly optical ones, in HSE06, the dielectric-dependent hybrid, r²SCAN+rVV10, PBEsol and the LDA: 18 values are off by a mean 8%, 6%, 29%, 42% and 40%, or with signs −2.6%, 3.0%, −29%, −42% and −40% (mark 10%); 11 changes are off by 38%, 20%, 38%, 48% and 43% of their mean size (mark 50%); the sign is right in 10, 11, 10, 9 and 10 of 11 (mark 80%). That passes.", "A ferroelectric cell's permittivity is that of one frozen domain. So a dopant or strain that makes it more polar can lower it here, and yet raise it at room temperature, by bringing the Curie point nearer. No such permittivity has a check against measurements.", "A finer k-mesh moved a soft mode's force constant by up to 0.1 eV/Å² in rutile, anatase and SrTiO₃, which is about 3% of a permittivity of 100, and 30% of one of 1,000. Equivalent axes can differ by as much. Four cases were repeated whole on finer meshes, which moved their gaps by under 1%.", "In the first 63 repeats in Quantum ESPRESSO, with other potentials, PBEsol's 1/ε differed by a median 3%. Soft crystals differed more: KTaO₃'s permittivity was about 330 here and 2,500 there, and BaO's 109 and 75.", "A doped cell is one arrangement, and not an average over them. So the arrangement, and the cell's shape, can decide the sign of a change, and of a trend with the share.", "The learned potential slightly favours polar forms. Of the first 135 cells that were searched again from another seed, two ended lower, by 1 and 4 meV per formula unit. "], "doubts": ["Some of these results are doubtful; see the notes after them."], "static_permittivity_along_a_b_c": {"r²SCAN+rVV10": [33.4, 52.7, 27.1], "PBEsol": [36.8, 67.9, 28.4], "LDA": [30.6, 37.8, 26.0]}, "mean_static_permittivity": {"r²SCAN+rVV10": 37.7, "PBEsol": 44.4, "LDA": 31.5}, "principal_static_permittivities": {"r²SCAN+rVV10": [25.9, 34.5, 52.8], "PBEsol": [27.6, 37.5, 68.0], "LDA": [24.7, 31.7, 38.0]}, "optical_permittivity_along_a_b_c": {"PBEsol on the r²SCAN+rVV10 structure": [5.88, 6.27, 5.74], "PBEsol": [5.88, 6.26, 5.73], "LDA": [5.94, 6.34, 5.8]}, "along b (the most polarisable axis in PBEsol)": {"static_permittivity's_numerical_range": {"r²SCAN+rVV10": [50.8, 54.9], "PBEsol": [64.3, 72.5], "LDA": [37.2, 38.6]}, "permittivity_between_fields_of_±1_MV_per_cm": {"r²SCAN+rVV10": 50.4, "PBEsol": 58.9, "LDA": 37.7}, "polarisation_gained_in_each_field_uC_per_cm2": {"r²SCAN+rVV10": [4.23, 4.52], "PBEsol": [4.93, 5.32], "LDA": [3.25, 3.25]}, "energy_stored_in_each_field_J_per_cm3": {"r²SCAN+rVV10": [2.03, 2.2], "PBEsol": [2.29, 2.49], "LDA": [1.62, 1.62]}}, "soft_mode_along_a_b_c_per_cm": {"r²SCAN+rVV10": [268, 100, 254], "PBEsol": [135, 83, 248], "LDA": [262, 130, 256]}, "its_share_of_the_ions'_permittivity": {"r²SCAN+rVV10": [0.31, 0.4, 0.21], "PBEsol": [0.14, 0.51, 0.21], "LDA": [0.18, 0.2, 0.17]}, "the_cell's_lowest_and_highest_optical_vibration_per_cm": {"PBEsol": [57, 3288]}, "gap_eV": {"r²SCAN+rVV10": 2.85, "PBEsol": 2.39, "LDA": 2.46, "HSE06": 4.03, "dielectric-dependent hybrid": 4.0}, "dielectric-dependent_hybrid's_share_of_exact_exchange": 0.168, "space_group": {"r²SCAN+rVV10": "P1, with a polar distortion", "PBEsol": "P1, with a polar distortion", "LDA": "P1, with a polar distortion"}, "a_b_c_A": {"r²SCAN+rVV10": [3.75, 3.738, 10.473], "PBEsol": [3.752, 3.749, 10.433], "LDA": [3.708, 3.7, 10.385]}, "angles_deg": {"r²SCAN+rVV10": [89.7, 92.0, 90.1], "PBEsol": [90.1, 91.6, 90.1], "LDA": [89.9, 91.9, 90.1]}, "volume_per_formula_unit_A3": {"r²SCAN+rVV10": 36.68, "PBEsol": 36.68, "LDA": 35.61}, "mean_polar_shift_of_Ti_along_a_b_c_A": {"r²SCAN+rVV10": [-0.032, -0.038, 0.056], "PBEsol": [-0.029, -0.039, 0.054], "LDA": [-0.032, -0.036, 0.06]}, "polarisation_of_the_ions'_shifts_by_formal_charges_uC_per_cm2": {"r²SCAN+rVV10": 6.8, "PBEsol": 6.8, "LDA": 7.5}, "what_explains_them_in_r²SCAN+rVV10": {"by_element": {"Ti": {"mean_bond_A": 1.94, "shortest_bond_A": 1.826, "coordination": 5.7, "largest_shift_A": 0.34, "mean_PBEsol_born_charge_along_a_b_c_e": [5.8, 6.16, 5.41]}, "La": {"mean_bond_A": 2.354, "shortest_bond_A": 2.25, "coordination": 5.7, "largest_shift_A": 0.13, "mean_PBEsol_born_charge_along_a_b_c_e": [3.83, 4.51, 4.76]}, "O": {"largest_shift_A": 0.96, "mean_PBEsol_born_charge_along_a_b_c_e": [-2.8, -3.04, -2.69]}, "H": {"mean_bond_A": 0.977, "shortest_bond_A": 0.977, "coordination": 1.0, "largest_shift_A": 0.78, "mean_PBEsol_born_charge_along_a_b_c_e": [0.3, 0.96, 0.37]}}, "framework's_bonds": {"ideal": 48, "lost": 1, "new": 0}, "valence_edge": {"over_the_mean_potential_at_the_oxygen_cores_eV": 122.27, "elements'_shares": {"O": 0.96}}, "conduction_edge": {"over_the_mean_potential_at_the_oxygen_cores_eV": 125.12, "elements'_shares": {"Ti": 0.96}}}, "changes": {"from": "anatase TiO₂, stress-free", "1000 over the mean static permittivity": {"r²SCAN+rVV10": 5.5, "PBEsol": 3.2, "LDA": 9.4, "methods_agree_on_the_sign": "yes"}, "the permittivity between fields of ±1 MV/cm along the most polarisable axis": {"r²SCAN+rVV10": -6.9, "PBEsol": -3.7, "LDA": -15.4, "methods_agree_on_the_sign": "yes"}, "the gap, in eV": {"r²SCAN+rVV10": 0.3, "PBEsol": 0.25, "LDA": 0.35, "HSE06": 0.34, "dielectric-dependent hybrid": 0.5, "methods_agree_on_the_sign": "yes"}}, "r²SCAN+rVV10_structure": {"cell_A": [[3.747, 3.736, -0.058], [3.751, -3.74, -0.082], [0.173, -0.028, -10.471]], "fractional_positions": {"Ti": "0.9882 0.5011 0.4987; 0.4889 0.9901 0.4982; 0.2383 0.2669 0.2705; 0.2314 0.7339 0.7305; 0.7270 0.2383 0.7286; 0.7409 0.7693 0.2631; 0.5134 0.5186 0.9684", "La": "0.0160 0.0201 0.9981", "O": "0.0464 0.5469 0.3008; 0.9634 0.5000 0.6821; 0.9626 0.9723 0.7666; 0.4591 0.9581 0.3008; 0.3145 0.3252 0.0767; 0.2151 0.2241 0.4554; 0.4854 0.9776 0.6819; 0.9608 0.0542 0.2266; 0.2620 0.7166 0.5412; 0.3333 0.7975 0.9086; 0.4276 0.4359 0.7823; 0.7187 0.2605 0.5369; 0.7083 0.7168 0.0818; 0.7639 0.7721 0.4548; 0.7900 0.3369 0.9090; 0.5732 0.4316 0.2832", "H": "0.7017 0.3052 0.2631"}}, "notes_on_the_results": {"doubts": ["In r²SCAN+rVV10, PBEsol and the LDA the cell is polar, so its permittivity may be a frozen ferroelectric's, and far from that at room temperature."]}, "run_times": ["a search with the learned potential PET-MAD (25 atoms): 155 s on 16 vCPUs (AMD EPYC).", "a search with the learned potential PET-MAD (25 atoms): 325 s on 32 vCPUs (AMD EPYC).", "PBEsol relaxation in VASP, 5 runs (25 atoms): 224 to 406 s each on 16 vCPUs (AMD EPYC).", "PBEsol forces on displaced atoms in VASP, 6 runs (25 atoms): 949 to 1,648 s each on 16 vCPUs (AMD EPYC).", "r²SCAN+rVV10 relaxation in VASP (25 atoms): 763 s on 16 vCPUs (Intel Xeon).", "PBEsol permittivity and Born charges by perturbation theory in VASP, 2 runs (25 atoms): 743 to 825 s each on 16 vCPUs (AMD EPYC, Intel Xeon).", "r²SCAN+rVV10 forces on displaced atoms in VASP, 5 runs (25 atoms): 521 to 1,126 s each on 16 vCPUs (AMD EPYC, Intel Xeon).", "r²SCAN+rVV10 relaxation under constant forces in VASP, 2 runs (25 atoms): 908 to 945 s each on 16 vCPUs (AMD EPYC, Intel Xeon).", "r²SCAN+rVV10 levels on a fine mesh in VASP (25 atoms): 689 s on 16 vCPUs (AMD EPYC).", "PBEsol relaxation under constant forces in VASP, 2 runs (25 atoms): 173 to 189 s each on 16 vCPUs (Intel Xeon).", "PBEsol levels on a fine mesh in VASP, 2 runs (25 atoms): 220 to 348 s each on 16 vCPUs (AMD EPYC, Intel Xeon).", "LDA relaxation in VASP (25 atoms): 245 s on 16 vCPUs (AMD EPYC).", "LDA forces on displaced atoms in VASP, 4 runs (25 atoms): 165 to 709 s each on 16 vCPUs (AMD EPYC, Intel Xeon).", "LDA permittivity and Born charges by perturbation theory in VASP (25 atoms): 761 s on 16 vCPUs (AMD EPYC).", "LDA relaxation under constant forces in VASP, 2 runs (25 atoms): 159 to 204 s each on 16 vCPUs (AMD EPYC).", "LDA levels on a fine mesh in VASP (25 atoms): 403 s on 16 vCPUs (AMD EPYC).", "HSE06 single point in VASP (25 atoms): 730 s on 32 vCPUs (AMD EPYC).", "dielectric-dependent hybrid single point in VASP (25 atoms): 647 s on 32 vCPUs (AMD EPYC)."]}